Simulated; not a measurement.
{"material": "amorphous SiO₂/largely crystalline HfO₂ with an oxide layer of 75% Zr and 25% B", "family": "dipole layers between amorphous silica and largely crystalline hafnia", "design": {"dopant": "B", "codopant": "Zr", "share": 75}, "added_cations_1e14_per_cm2": {"B": 1.81, "Zr": 5.44}, "method": "Learned potentials made this structure. NEP89 quenched the two films, and PET-MAD relaxed them, and then, with every mass set to 25 u, melted the middle of the stack at 5000 K, held it at 3200 K for 4.5 ps, cooled it to 1400 K in 9 ps and then to 100 K, and relaxed it. r²SCAN at 500 eV (PAW, Γ point, dipole correction) then relaxed it for up to 12 steps, towards 0.12 eV/Å. Atoms tagged 0 stayed where the potentials put them, and those tagged 2 moved as one body. The undoped stacks' and crystalline oxides' values were calculated beforehand in the DFT code, with the same PAW files. A threshold shift is the vacuum step of a blank, which is the same stack with a layer of HfO₂, less this stack's.", "check_against_measurements": "This method missed its check: for six elements, differences between mean shifts were 0.32 V off, where 0.25 was allowed and predicting no change gives 0.44. That supports a large change's direction, and not its size. The other quantities are unchecked. No measured shift was compared for B. No measured shift was compared for Zr.", "limits": "There is no silicon channel, gate metal or fixed charge, and the layer was put at the interface by hand. The potentials have no explicit long-range electrostatics. PET-MAD's energies favour large dipoles more than r²SCAN's do, so it probably exaggerates differences between layers. The slab's free faces can set its gap. The melt's height is fixed by an assumed volume for each oxide, which the added thickness mostly repeats.", "note": "This is one small glass. Its step scatters from glass to glass by 0.6 to 1.2 V, depending on the layer, so only the mean of many is a prediction. A state's shares are as the DFT code divides it among the atoms, and another division would give other shares.", "zero_of_the_shifts": "The blank only adds HfO₂ to HfO₂, which should shift nothing, yet its vacuum step lies 0.26 ± 0.05 V from that of the stack with no layer, for an unknown cause. So the zero of these shifts is unsure by about that much, and those from the blank were mostly more negative than the measured ones. This layer's mean shift is negative from the blank and positive from the stack with no layer, so the calculation doesn't show which way it moves a threshold.", "threshold_shift_of_all_cells_V": {"mean": -0.106, "standard_error": 0.074, "cells": 128, "mean_from_the_stack_with_no_layer": 0.158}, "r2SCAN": {"vacuum_step_hafnia_less_silica_eV": -1.517, "slab_gap_eV": 4.138, "highest_filled_state_shares": {"O": 0.95, "Si": 0.0, "Hf": 0.03, "Zr": 0.02, "B": 0.01}, "lowest_empty_state_shares": {"O": 0.42, "Si": 0.0, "Hf": 0.55, "Zr": 0.03, "B": 0.0}, "threshold_shift_V": -0.344, "largest_force_left_eV_per_angstrom": 0.05, "dopants": {"B": {"effective_coordination_number": 2.99, "oxygen_bond_angstrom": 1.372, "share_of_its_oxygens_on_Si": 0.17, "share_of_its_oxygens_on_Hf": 0.33}, "Zr": {"effective_coordination_number": 5.06, "oxygen_bond_angstrom": 2.063, "share_of_its_oxygens_on_Si": 0.18, "share_of_its_oxygens_on_Hf": 0.68}}, "Si_O_Si_bridges": 44, "oxygens_on_one_Si": 8, "O_O_bonds": 0}, "structure_from_the_learned_potentials": {"cell_angstrom": [10.5, 10.5, 29.0], "elements": "O O O O Si O Si O O O O O Si O O Si Si Si O Si Si O O O Si O Si O O Si O O O Si O O O O O Si Si O O Si O O O O O Si Si O O O O O O Si Si O Si O O O Si Si O O Si O O Si O Hf Hf O O O O O O O O O O O O Hf O O Hf Hf O O O Hf Hf O O Hf O Hf Hf O Hf Hf Hf Hf O O Hf O Hf O O O O O O O O O O Hf O O O O Hf Hf Hf Hf O O O O Hf O Hf O O Hf O O Zr O O O B Zr O Zr O B O Zr O O Zr O O Zr O O O O O", "tags": "01001111001000010100011011110001001000001110110010001011111100011010110121211222221112211222122211121112112111222212111121112122211212222221211111111111111111111111111", "positions_angstrom": [[7.958, 3.794, 7.657], [6.523, 7.435, 12.313], [5.118, 6.359, 5.357], [9.864, 5.05, 6.106], [2.941, 9.57, 9.649], [0.466, 3.151, 9.5], [3.676, 3.156, 11.263], [7.085, 4.711, 13.718], [9.252, 0.925, 7.808], [0.346, 1.408, 5.675], [4.249, 1.638, 11.549], [6.62, 9.999, 7.671], [1.799, 3.466, 8.619], [5.679, 4.941, 7.445], [5.818, 0.955, 5.498], [0.623, 6.245, 11.508], [1.825, 1.175, 6.353], [6.564, 8.782, 13.374], [1.164, 7.209, 6.564], [4.845, 2.131, 6.048], [5.746, 4.946, 5.813], [6.509, 3.281, 9.702], [6.758, 1.909, 12.038], [1.703, 10.051, 6.358], [10.38, 3.214, 10.984], [5.908, 8.247, 14.745], [6.413, 7.315, 10.676], [4.967, 6.576, 10.472], [5.318, 7.782, 7.686], [0.31, 5.913, 7.138], [3.46, 8.271, 6.012], [8.789, 3.015, 10.949], [8.858, 8.914, 8.837], [5.643, 9.071, 8.62], [3.305, 8.548, 10.843], [2.117, 8.838, 8.437], [7.311, 4.863, 5.348], [4.976, 3.59, 5.296], [1.847, 2.175, 7.641], [2.095, 8.552, 6.838], [9.141, 7.397, 9.378], [0.592, 9.945, 12.624], [7.655, 0.844, 9.812], [9.296, 1.217, 6.178], [0.387, 6.929, 12.954], [3.031, 3.436, 9.755], [4.357, 10.012, 8.938], [9.771, 6.56, 8.163], [7.744, 6.702, 9.962], [6.4, 3.652, 8.129], [5.002, 7.804, 6.086], [8.697, 2.614, 5.602], [10.236, 7.248, 10.56], [8.28, 0.032, 5.629], [10.05, 0.105, 10.264], [0.55, 1.964, 11.798], [4.871, 4.195, 11.626], [8.913, 0.048, 9.136], [7.42, 2.249, 10.602], [2.174, 6.226, 10.971], [6.719, 10.214, 6.033], [3.318, 1.574, 5.775], [5.481, 2.404, 7.558], [5.748, 10.083, 12.785], [0.724, 0.408, 11.324], [8.514, 4.124, 6.16], [2.077, 0.217, 10.394], [6.064, 8.851, 5.409], [5.425, 1.201, 12.653], [6.31, 8.783, 10.038], [1.253, 4.799, 7.87], [3.559, 7.032, 11.299], [6.329, 2.506, 21.88], [6.097, 9.634, 19.295], [7.794, 2.504, 23.273], [5.015, 7.93, 20.12], [0.99, 5.335, 17.16], [1.076, 6.006, 21.883], [1.076, 9.511, 21.88], [1.078, 2.509, 21.89], [9.052, 9.519, 21.682], [3.84, 7.76, 23.639], [5.111, 0.654, 20.121], [6.439, 9.706, 17.236], [2.476, 7.261, 19.54], [6.646, 4.252, 23.702], [3.803, 9.52, 21.683], [9.175, 2.658, 19.519], [4.938, 2.526, 17.996], [3.838, 4.258, 23.649], [5.216, 7.754, 22.173], [7.798, 6.003, 23.271], [4.166, 9.402, 18.262], [1.401, 7.759, 23.692], [9.054, 2.507, 21.69], [5.21, 0.756, 22.172], [1.021, 3.502, 16.422], [2.516, 2.532, 17.437], [9.621, 10.212, 17.543], [10.46, 0.759, 22.175], [5.934, 3.528, 16.111], [9.573, 5.942, 16.369], [2.928, 9.304, 19.746], [6.651, 7.754, 23.698], [4.274, 6.155, 19.297], [5.313, 5.347, 13.102], [7.798, 9.508, 23.269], [3.571, 2.702, 19.414], [10.244, 0.874, 20.021], [2.515, 0.913, 19.518], [2.548, 6.006, 23.269], [6.325, 9.506, 21.883], [2.547, 2.508, 23.277], [9.086, 4.258, 23.646], [4.356, 6.779, 17.376], [1.394, 0.756, 23.701], [2.897, 8.836, 15.665], [9.879, 4.152, 15.357], [7.853, 4.186, 19.74], [2.661, 4.64, 19.276], [9.085, 0.756, 23.647], [1.548, 0.267, 16.133], [5.054, 4.191, 19.932], [8.133, 6.279, 19.761], [6.643, 0.756, 23.698], [1.085, 9.402, 18.899], [3.836, 0.759, 23.645], [1.398, 4.26, 23.704], [10.463, 7.759, 22.17], [6.46, 4.001, 18.164], [9.462, 9.458, 19.501], [10.462, 4.256, 22.178], [7.8, 0.304, 19.291], [9.053, 6.009, 21.686], [9.09, 7.76, 23.639], [3.806, 6.004, 21.686], [2.547, 9.511, 23.267], [3.803, 2.511, 21.691], [5.21, 4.253, 22.177], [10.476, 4.241, 20.045], [6.327, 6.002, 21.887], [0.978, 5.886, 19.248], [10.263, 7.572, 20.146], [8.025, 1.569, 15.344], [4.716, 8.488, 16.422], [9.513, 6.218, 18.333], [9.786, 7.656, 15.469], [5.047, 1.846, 14.082], [2.753, 10.174, 15.879], [4.241, 2.385, 15.908], [4.015, 4.39, 14.294], [7.916, 0.6, 17.07], [3.941, 6.813, 12.835], [2.947, 3.668, 13.809], [7.82, 2.48, 17.939], [10.069, 8.55, 13.701], [2.29, 3.032, 14.867], [10.422, 2.48, 17.794], [1.082, 0.742, 18.029], [2.62, 3.472, 12.51], [6.378, 5.992, 18.799], [7.735, 3.564, 15.174], [0.127, 4.708, 11.58], [8.177, 9.03, 13.425], [3.947, 0.38, 15.988], [7.81, 5.034, 16.663], [7.733, 8.252, 19.566]]}, "structure_after_r2SCAN": {"cell_angstrom": [10.5, 10.5, 29.0], "elements": "O O O O Si O Si O O O O O Si O O Si Si Si O Si Si O O O Si O Si O O Si O O O Si O O O O O Si Si O O Si O O O O O Si Si O O O O O O Si Si O Si O O O Si Si O O Si O O Si O Hf Hf O O O O O O O O O O O O Hf O O Hf Hf O O O Hf Hf O O Hf O Hf Hf O Hf Hf Hf Hf O O Hf O Hf O O O O O O O O O O Hf O O O O Hf Hf Hf Hf O O O O Hf O Hf O O Hf O O Zr O O O B Zr O Zr O B O Zr O O Zr O O Zr O O O O O", "tags": "01001111001000010100011011110001001000001110110010001011111100011010110121211222221112211222122211121112112111222212111121112122211212222221211111111111111111111111111", "positions_angstrom": [[7.958, 3.794, 7.657], [6.478, 7.342, 12.168], [5.118, 6.359, 5.357], [9.864, 5.05, 6.106], [2.934, 9.596, 9.638], [0.539, 3.147, 9.562], [3.804, 3.163, 11.068], [7.154, 4.736, 13.421], [9.252, 0.925, 7.808], [0.346, 1.408, 5.675], [4.392, 1.646, 11.286], [6.62, 9.999, 7.671], [1.799, 3.466, 8.619], [5.679, 4.941, 7.445], [5.818, 0.955, 5.498], [0.598, 6.248, 11.485], [1.825, 1.175, 6.353], [6.592, 8.742, 13.14], [1.164, 7.209, 6.564], [4.845, 2.131, 6.048], [5.746, 4.946, 5.813], [6.516, 3.279, 9.692], [6.843, 1.909, 12.011], [1.703, 10.051, 6.358], [10.392, 3.229, 11.014], [5.947, 8.229, 14.519], [6.348, 7.246, 10.536], [4.867, 6.601, 10.295], [5.318, 7.782, 7.686], [0.31, 5.913, 7.138], [3.46, 8.271, 6.012], [8.811, 3.051, 10.872], [8.858, 8.914, 8.837], [5.643, 9.071, 8.62], [3.246, 8.574, 10.846], [2.117, 8.838, 8.437], [7.311, 4.863, 5.348], [4.976, 3.59, 5.296], [1.847, 2.175, 7.641], [2.095, 8.552, 6.838], [9.089, 7.38, 9.354], [0.683, 9.958, 12.551], [7.664, 0.836, 9.797], [9.296, 1.217, 6.178], [0.484, 6.931, 12.945], [3.135, 3.483, 9.596], [4.357, 10.012, 8.938], [9.771, 6.56, 8.163], [7.668, 6.645, 9.804], [6.4, 3.652, 8.129], [5.002, 7.804, 6.086], [8.697, 2.614, 5.602], [10.1, 7.223, 10.615], [8.28, 0.032, 5.629], [10.076, 0.118, 10.232], [0.5, 1.964, 11.838], [4.937, 4.24, 11.508], [8.921, 0.042, 9.127], [7.458, 2.257, 10.561], [2.102, 6.247, 10.833], [6.719, 10.214, 6.033], [3.318, 1.574, 5.775], [5.481, 2.404, 7.558], [5.775, 10.044, 12.56], [0.748, 0.45, 11.28], [8.514, 4.124, 6.16], [2.097, 0.291, 10.343], [6.064, 8.851, 5.409], [5.472, 1.161, 12.458], [6.323, 8.766, 10.021], [1.253, 4.799, 7.87], [3.499, 7.025, 11.189], [6.399, 2.584, 21.51], [6.146, 9.699, 18.956], [7.864, 2.581, 22.903], [5.094, 7.978, 19.764], [1.017, 5.408, 16.827], [1.146, 6.084, 21.514], [1.146, 9.588, 21.51], [1.149, 2.587, 21.52], [9.122, 9.597, 21.312], [3.91, 7.838, 23.269], [5.185, 0.745, 19.758], [6.456, 9.767, 16.907], [2.526, 7.332, 19.203], [6.716, 4.33, 23.332], [3.873, 9.598, 21.314], [9.213, 2.725, 19.155], [4.99, 2.584, 17.664], [3.908, 4.336, 23.28], [5.286, 7.832, 21.804], [7.868, 6.081, 22.902], [4.189, 9.451, 17.954], [1.471, 7.837, 23.322], [9.124, 2.585, 21.321], [5.28, 0.834, 21.802], [1.038, 3.575, 16.093], [2.553, 2.618, 17.123], [9.664, 10.302, 17.196], [10.53, 0.837, 21.805], [5.992, 3.551, 15.75], [9.589, 6.002, 16.071], [2.94, 9.368, 19.414], [6.721, 7.832, 23.328], [4.318, 6.22, 18.944], [5.317, 5.348, 13.024], [7.868, 9.586, 22.899], [3.621, 2.771, 19.076], [10.306, 0.949, 19.655], [2.567, 0.982, 19.182], [2.618, 6.084, 22.899], [6.396, 9.583, 21.514], [2.617, 2.585, 22.908], [9.156, 4.336, 23.276], [4.341, 6.836, 17.026], [1.464, 0.834, 23.331], [2.883, 8.898, 15.273], [9.909, 4.215, 15.034], [7.899, 4.25, 19.38], [2.713, 4.721, 18.935], [9.155, 0.834, 23.277], [1.527, 0.32, 15.786], [5.109, 4.258, 19.583], [8.13, 6.342, 19.42], [6.713, 0.834, 23.328], [1.134, 9.476, 18.52], [3.906, 0.837, 23.276], [1.468, 4.338, 23.334], [10.533, 7.837, 21.8], [6.513, 4.054, 17.796], [9.518, 9.526, 19.133], [10.532, 4.334, 21.808], [7.853, 0.372, 18.937], [9.123, 6.087, 21.316], [9.16, 7.838, 23.27], [3.876, 6.082, 21.316], [2.617, 9.589, 22.898], [3.873, 2.589, 21.322], [5.28, 4.33, 21.807], [10.536, 4.3, 19.688], [6.397, 6.08, 21.517], [1.022, 5.96, 18.908], [10.346, 7.664, 19.78], [8.092, 1.581, 14.992], [4.685, 8.568, 16.112], [9.532, 6.255, 18.023], [9.725, 7.791, 15.318], [4.995, 1.784, 13.848], [2.734, 10.23, 15.536], [4.257, 2.428, 15.634], [3.982, 4.3, 14.13], [7.943, 0.642, 16.723], [3.896, 6.749, 12.708], [2.93, 3.595, 13.564], [7.874, 2.54, 17.56], [10.102, 8.592, 13.549], [2.22, 2.952, 14.553], [10.46, 2.558, 17.452], [1.128, 0.823, 17.69], [2.682, 3.423, 12.248], [6.413, 6.05, 18.413], [7.824, 3.574, 14.843], [0.119, 4.712, 11.628], [8.202, 8.986, 13.131], [3.926, 0.412, 15.754], [7.846, 5.074, 16.335], [7.793, 8.323, 19.209]]}, "run_times": ["melt and quench of 2 cells with the learned potential PET-MAD, 64 runs (167 atoms): 2,121 to 6,222 s each on 4 vCPUs (AMD EPYC, Intel Xeon).", "r²SCAN relaxation, 128 runs (167 atoms): 126 to 1,137 s each on 16 vCPUs (AMD EPYC, Intel Xeon).", "HSE06 single point, 4 runs (167 atoms): 639 to 1,405 s each on 16 vCPUs (AMD EPYC, Intel Xeon)."]}